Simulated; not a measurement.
{"formula": "PdPtZn6", "space_group": "P4/mmm", "property": "Bader charges", "method": {"name": "r²SCAN, with Bader's analysis of the density", "program": "our DFT code", "known_error": "In our tests on over 100 crystals, our DFT code's and VASP's mean charges of an element differed by 0.01 e in the median, and by about 0.3 e at most, in perchlorates, where our DFT code's match a calculation with all the electrons."}, "notes": ["Sites are numbered by element in the order of the structure's list, and are given only where an element's atoms differ by 0.05 e or more.", "A Bader charge is not an oxidation state: in a salt it's usually smaller, and in an alloy it also counts how the atoms share the space.", "Our own script averages the atoms' charges, and gives any maximum of the density on a bond between two like atoms of a non-metal or metalloid to those atoms.", "Electrons between the atoms, as in an electride, count as an atom's unless the density has a maximum there.", "The values leave out spin–orbit coupling."], "values": {"mean_charges_e": {"Pd": -0.62, "Pt": -1.07, "Zn": 0.28}, "charges_of_unlike_sites_e": {"Zn1": 0.19, "Zn2": 0.36, "Zn3": 0.29}, "mean_basin_volumes_Å3": {"Pd": 17.5, "Pt": 20.1, "Zn": 12.3}}, "structure": {"cell": {"a": 3.834, "c": 7.579}, "sites": [["Pd", "1a", 0, 0, 0], ["Pt", "1b", 0, 0, 0.5], ["Zn", "1c", 0.5, 0.5, 0], ["Zn", "1d", 0.5, 0.5, 0.5], ["Zn", "4i", 0, 0.5, 0.2501]], "relaxed_in": "r²SCAN", "starting_structure": "a calculated one from the Alexandria database"}, "ground_state": {"method": "r²SCAN", "program": "our DFT code", "energy_above_hull_meV_per_atom": 32, "magnetic_order": "none"}, "run_times": {"this_property": ["Our DFT code, r²SCAN single point with Bader charges (8 atoms, 810 k-points): 24 s on 4 vCPUs (AMD EPYC)."]}}